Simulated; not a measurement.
{"material": "amorphous SiO₂/largely crystalline HfO₂ with an oxide layer of 50% Al and 50% B", "family": "dipole layers between amorphous silica and largely crystalline hafnia", "design": {"dopant": "Al", "codopant": "B", "share": 50}, "added_cations_1e14_per_cm2": {"Al": 3.63, "B": 3.63}, "method": "Learned potentials made this structure. NEP89 quenched the two films, and PET-MAD relaxed them, and then, with every mass set to 25 u, melted the middle of the stack at 5000 K, held it at 3200 K for 4.5 ps, cooled it to 1400 K in 9 ps and then to 100 K, and relaxed it. r²SCAN at 500 eV (PAW, Γ point, dipole correction) then relaxed it for up to 12 steps, towards 0.12 eV/Å. Atoms tagged 0 stayed where the potentials put them, and those tagged 2 moved as one body. The undoped stacks' and crystalline oxides' values were calculated beforehand in the DFT code, with the same PAW files. A threshold shift is the vacuum step of a blank, which is the same stack with a layer of HfO₂, less this stack's.", "check_against_measurements": "This method missed its check: for six elements, differences between mean shifts were 0.32 V off, where 0.25 was allowed and predicting no change gives 0.44. That supports a large change's direction, and not its size. The other quantities are unchecked. Measured with Al alone, in other stacks: +40 mV for each 10¹⁴/cm² (Suarez-Segovia et al., IEEE Electron Device Letters), and +0.12 V for 0.56 nm of its oxide (Zheng et al., IEEE Transactions on Electron Devices, 2022). No measured shift was compared for B.", "limits": "There is no silicon channel, gate metal or fixed charge, and the layer was put at the interface by hand. The potentials have no explicit long-range electrostatics. PET-MAD's energies favour large dipoles more than r²SCAN's do, so it probably exaggerates differences between layers. The slab's free faces can set its gap. The melt's height is fixed by an assumed volume for each oxide, which the added thickness mostly repeats.", "note": "This is one small glass. Its step scatters from glass to glass by 0.6 to 1.2 V, depending on the layer, so only the mean of many is a prediction. A state's shares are as the DFT code divides it among the atoms, and another division would give other shares.", "zero_of_the_shifts": "The blank only adds HfO₂ to HfO₂, which should shift nothing, yet its vacuum step lies 0.26 ± 0.05 V from that of the stack with no layer, for an unknown cause. So the zero of these shifts is unsure by about that much, and those from the blank were mostly more negative than the measured ones.", "threshold_shift_of_all_cells_V": {"mean": 0.003, "standard_error": 0.094, "cells": 128, "mean_from_the_stack_with_no_layer": 0.268}, "r2SCAN": {"vacuum_step_hafnia_less_silica_eV": -2.336, "slab_gap_eV": 4.001, "highest_filled_state_shares": {"O": 0.96, "Si": 0.04, "Hf": 0.0, "Al": 0.0, "B": 0.0}, "lowest_empty_state_shares": {"O": 0.46, "Si": 0.0, "Hf": 0.54, "Al": 0.0, "B": 0.0}, "threshold_shift_V": 0.692, "largest_force_left_eV_per_angstrom": 0.425, "dopants": {"Al": {"effective_coordination_number": 3.85, "oxygen_bond_angstrom": 1.78, "share_of_its_oxygens_on_Si": 0.2, "share_of_its_oxygens_on_Hf": 0.73}, "B": {"effective_coordination_number": 2.94, "oxygen_bond_angstrom": 1.369, "share_of_its_oxygens_on_Si": 0.25, "share_of_its_oxygens_on_Hf": 0.58}}, "Si_O_Si_bridges": 44, "oxygens_on_one_Si": 8, "O_O_bonds": 0}, "structure_from_the_learned_potentials": {"cell_angstrom": [10.5, 10.5, 28.0], "elements": "O Si Si O O Si Si O O Si O O Si O O O O O Si O O O O O O O O O Si O O Si O O O Si Si O O O Si O O O Si O O Si O O Si Si Si O Si O O O O Si O O Si Si Si O Si Si O O O O O O Hf O Hf Hf O O O O Hf Hf O Hf O O O O O O Hf Hf O O Hf Hf O O Hf O O Hf Hf O O O O Hf Hf O O Hf O O Hf O O O O O Hf O O Hf O Hf O Hf O O O O Hf O O O Hf O O O O Hf O Al Al O B O B O O O Al O O O O B O Al B O", "tags": "01110100000101101000111101010101000000001111011110100011100101011101100111221122212122111222121122112212222111121121112212121211122222121122112111111111111111111111", "positions_angstrom": [[0.079, 10.281, 7.428], [8.324, 3.503, 11.161], [6.952, 5.791, 10.266], [1.039, 3.651, 9.604], [1.404, 2.57, 7.225], [6.74, 3.259, 8.838], [5.028, 10.358, 6.793], [2.867, 2.865, 5.114], [10.083, 4.404, 7.448], [9.795, 4.608, 5.837], [2.537, 8.238, 8.197], [8.118, 3.008, 9.634], [1.362, 2.436, 5.603], [9.142, 8.288, 11.252], [4.549, 0.285, 10.789], [9.0, 10.304, 5.269], [7.504, 7.094, 9.548], [5.268, 10.115, 8.372], [1.043, 3.939, 8.024], [8.203, 4.44, 5.486], [8.702, 9.122, 8.772], [5.71, 6.154, 11.229], [1.254, 1.526, 11.292], [0.754, 9.165, 9.89], [4.459, 1.349, 6.489], [0.981, 8.105, 12.504], [0.972, 0.906, 5.213], [4.514, 8.189, 10.061], [0.024, 10.211, 5.791], [1.951, 3.993, 12.104], [4.045, 9.175, 6.26], [4.651, 1.9, 10.725], [6.815, 3.069, 7.269], [0.403, 8.743, 5.27], [2.076, 5.134, 7.63], [9.358, 0.05, 8.481], [3.682, 5.298, 7.852], [0.218, 3.483, 5.076], [10.279, 6.094, 5.387], [7.656, 1.917, 5.15], [4.284, 6.669, 10.605], [3.123, 3.628, 14.483], [8.106, 5.103, 11.177], [3.305, 2.631, 10.262], [0.621, 7.326, 6.01], [3.858, 5.625, 9.43], [4.972, 2.495, 12.219], [5.259, 9.612, 9.918], [6.77, 9.433, 10.521], [2.228, 7.192, 5.799], [0.262, 8.102, 11.086], [4.264, 2.882, 5.961], [7.805, 0.562, 6.015], [8.265, 0.832, 7.56], [10.146, 1.352, 11.328], [5.694, 2.277, 9.557], [6.413, 4.82, 9.096], [6.435, 10.212, 6.01], [4.238, 3.925, 7.218], [1.827, 4.214, 13.697], [4.31, 6.599, 7.098], [0.75, 6.845, 10.084], [3.308, 7.849, 6.808], [1.851, 2.979, 10.841], [1.092, 7.911, 8.852], [9.633, 0.819, 9.878], [7.058, 3.302, 5.698], [8.029, 8.512, 10.084], [3.25, 6.624, 11.78], [5.545, 3.432, 5.081], [0.199, 7.421, 7.594], [9.748, 2.938, 11.578], [4.847, 2.347, 16.55], [1.362, 4.437, 18.812], [4.107, 3.656, 21.398], [0.225, 3.659, 22.872], [4.668, 8.83, 18.356], [2.168, 7.135, 16.13], [5.522, 5.411, 20.915], [2.993, 5.406, 21.11], [2.667, 0.155, 22.921], [8.267, 9.575, 14.938], [6.771, 1.905, 22.498], [3.068, 5.501, 18.71], [8.244, 5.406, 21.11], [6.772, 8.905, 22.498], [2.668, 1.903, 18.167], [0.187, 2.097, 17.325], [6.007, 3.741, 13.996], [7.916, 7.154, 22.922], [5.476, 3.659, 22.87], [5.52, 1.909, 20.913], [1.74, 0.763, 16.634], [1.522, 8.904, 22.5], [5.352, 6.049, 14.841], [8.473, 1.106, 16.582], [1.522, 5.405, 22.501], [4.108, 7.156, 21.399], [9.164, 8.952, 17.401], [8.018, 7.058, 15.623], [1.521, 1.905, 22.498], [0.226, 0.159, 22.872], [4.377, 0.134, 19.176], [9.359, 3.656, 21.398], [9.358, 7.158, 21.398], [0.225, 7.16, 22.874], [0.271, 1.91, 20.915], [9.529, 0.608, 12.611], [6.89, 4.245, 16.518], [7.462, 5.378, 14.986], [4.66, 4.148, 15.534], [2.994, 8.905, 21.11], [9.662, 6.948, 19.263], [8.575, 3.182, 17.238], [7.917, 0.155, 22.921], [9.47, 3.612, 19.233], [7.939, 0.044, 18.054], [6.893, 1.817, 18.434], [2.666, 7.153, 22.923], [2.993, 1.908, 21.109], [4.189, 3.813, 19.235], [8.243, 8.907, 21.11], [9.269, 0.832, 14.582], [2.668, 3.655, 22.924], [1.57, 6.907, 18.104], [9.357, 0.157, 21.397], [6.369, 9.323, 17.31], [4.893, 2.028, 18.662], [9.498, 0.015, 19.315], [4.107, 0.157, 21.397], [5.475, 0.16, 22.871], [0.273, 5.41, 20.916], [8.244, 1.907, 21.108], [5.475, 7.159, 22.874], [0.125, 8.695, 18.754], [0.272, 8.909, 20.914], [1.494, 9.839, 17.924], [3.431, 5.373, 16.747], [6.772, 5.405, 22.5], [5.522, 8.909, 20.915], [4.188, 7.108, 19.261], [7.286, 2.852, 12.222], [7.918, 3.655, 22.923], [0.976, 2.516, 19.02], [5.872, 0.605, 15.259], [6.526, 9.49, 15.411], [2.27, 7.092, 13.062], [3.509, 0.586, 15.725], [4.739, 1.116, 15.764], [3.565, 8.381, 16.876], [9.715, 3.817, 14.378], [0.459, 7.892, 15.66], [1.669, 5.78, 14.112], [0.498, 0.357, 15.147], [9.25, 8.254, 15.771], [8.928, 2.884, 15.057], [9.124, 4.948, 13.96], [0.513, 3.419, 14.23], [9.559, 4.882, 17.092], [4.817, 7.328, 14.578], [3.431, 7.494, 14.408], [10.207, 5.313, 18.728], [6.069, 3.038, 12.818], [5.633, 8.367, 14.509]]}, "structure_after_r2SCAN": {"cell_angstrom": [10.5, 10.5, 28.0], "elements": "O Si Si O O Si Si O O Si O O Si O O O O O Si O O O O O O O O O Si O O Si O O O Si Si O O O Si O O O Si O O Si O O Si Si Si O Si O O O O Si O O Si Si Si O Si Si O O O O O O Hf O Hf Hf O O O O Hf Hf O Hf O O O O O O Hf Hf O O Hf Hf O O Hf O O Hf Hf O O O O Hf Hf O O Hf O O Hf O O O O O Hf O O Hf O Hf O Hf O O O O Hf O O O Hf O O O O Hf O Al Al O B O B O O O Al O O O O B O Al B O", "tags": "01110100000101101000111101010101000000001111011110100011100101011101100111221122212122111222121122112212222111121121112212121211122222121122112111111111111111111111", "positions_angstrom": [[0.079, 10.281, 7.428], [8.337, 3.484, 11.144], [6.967, 5.771, 10.264], [1.024, 3.616, 9.597], [1.404, 2.57, 7.225], [6.75, 3.231, 8.837], [5.028, 10.358, 6.793], [2.867, 2.865, 5.114], [10.083, 4.404, 7.448], [9.795, 4.608, 5.837], [2.537, 8.238, 8.197], [8.134, 2.982, 9.622], [1.362, 2.436, 5.603], [9.122, 8.194, 11.237], [4.543, 0.247, 10.782], [9.0, 10.304, 5.269], [7.489, 7.067, 9.507], [5.268, 10.115, 8.372], [1.043, 3.939, 8.024], [8.203, 4.44, 5.486], [8.712, 9.121, 8.787], [5.731, 6.135, 11.233], [1.25, 1.454, 11.263], [0.751, 9.099, 9.935], [4.459, 1.349, 6.489], [0.928, 7.889, 12.505], [0.972, 0.906, 5.213], [4.502, 8.16, 10.076], [0.024, 10.211, 5.791], [1.86, 3.874, 12.092], [4.045, 9.175, 6.26], [4.65, 1.856, 10.684], [6.815, 3.069, 7.269], [0.403, 8.743, 5.27], [2.076, 5.134, 7.63], [9.358, 0.05, 8.481], [3.682, 5.298, 7.852], [0.218, 3.483, 5.076], [10.279, 6.094, 5.387], [7.656, 1.917, 5.15], [4.301, 6.631, 10.606], [3.041, 3.362, 14.397], [8.142, 5.086, 11.153], [3.301, 2.587, 10.23], [0.621, 7.326, 6.01], [3.882, 5.597, 9.424], [4.969, 2.451, 12.175], [5.254, 9.579, 9.908], [6.766, 9.397, 10.514], [2.228, 7.192, 5.799], [0.239, 7.985, 11.075], [4.264, 2.882, 5.961], [7.805, 0.562, 6.015], [8.265, 0.832, 7.56], [10.143, 1.313, 11.29], [5.706, 2.23, 9.533], [6.411, 4.78, 9.123], [6.435, 10.212, 6.01], [4.238, 3.925, 7.218], [1.709, 3.936, 13.689], [4.31, 6.599, 7.098], [0.746, 6.77, 10.043], [3.308, 7.849, 6.808], [1.84, 2.902, 10.797], [1.098, 7.883, 8.853], [9.65, 0.841, 9.835], [7.058, 3.302, 5.698], [8.021, 8.473, 10.069], [3.241, 6.505, 11.754], [5.545, 3.432, 5.081], [0.199, 7.421, 7.594], [9.744, 2.885, 11.588], [4.524, 1.928, 16.402], [0.893, 4.028, 18.502], [3.684, 3.193, 21.204], [-0.198, 3.196, 22.679], [4.397, 8.374, 18.213], [1.906, 6.765, 15.982], [5.099, 4.948, 20.721], [2.57, 4.942, 20.916], [2.244, -0.309, 22.727], [7.994, 9.286, 14.666], [6.348, 1.442, 22.305], [2.647, 5.068, 18.541], [7.821, 4.943, 20.917], [6.348, 8.441, 22.305], [2.308, 1.47, 18.015], [-0.18, 1.593, 17.216], [5.992, 3.608, 13.993], [7.493, 6.691, 22.728], [5.053, 3.196, 22.676], [5.097, 1.446, 20.719], [1.42, 0.288, 16.511], [1.099, 8.44, 22.306], [5.263, 5.78, 15.081], [8.071, 0.71, 16.377], [1.098, 4.942, 22.307], [3.685, 6.693, 21.206], [8.9, 8.628, 17.15], [7.856, 6.82, 15.474], [1.098, 1.442, 22.305], [-0.197, -0.305, 22.678], [4.048, -0.312, 18.972], [8.936, 3.193, 21.205], [8.935, 6.694, 21.205], [-0.198, 6.697, 22.681], [-0.152, 1.446, 20.721], [9.474, 0.495, 12.493], [6.494, 3.745, 16.568], [7.538, 5.008, 15.229], [4.564, 3.872, 15.506], [2.571, 8.442, 20.917], [9.237, 6.501, 19.052], [8.098, 2.629, 17.176], [7.494, -0.309, 22.727], [9.043, 3.196, 19.025], [7.582, -0.423, 17.835], [6.583, 1.386, 18.281], [2.243, 6.689, 22.729], [2.57, 1.444, 20.916], [3.761, 3.351, 19.062], [7.82, 8.443, 20.916], [8.985, 0.552, 14.404], [2.244, 3.192, 22.73], [1.2, 6.522, 17.937], [8.934, -0.307, 21.203], [6.055, 8.89, 17.082], [4.524, 1.591, 18.46], [9.068, -0.464, 19.152], [3.684, -0.307, 21.204], [5.052, -0.303, 22.677], [-0.15, 4.947, 20.722], [7.821, 1.444, 20.915], [5.052, 6.696, 22.68], [-0.23, 8.236, 18.56], [-0.151, 8.446, 20.721], [1.152, 9.432, 17.868], [3.144, 5.001, 16.648], [6.349, 4.942, 22.306], [5.099, 8.446, 20.722], [3.783, 6.664, 19.087], [7.282, 2.826, 12.182], [7.494, 3.192, 22.729], [0.626, 2.096, 18.844], [5.518, 0.222, 15.058], [6.254, 9.14, 15.152], [2.18, 6.807, 13.007], [3.159, 0.197, 15.563], [4.392, 0.727, 15.592], [3.233, 8.073, 16.777], [9.612, 3.5, 14.371], [0.261, 7.623, 15.469], [1.486, 5.507, 14.078], [0.105, -0.114, 15.09], [9.068, 8.032, 15.485], [8.738, 2.575, 14.989], [9.075, 4.664, 13.984], [0.422, 3.098, 14.267], [8.943, 4.529, 16.869], [4.708, 6.948, 14.55], [3.314, 7.062, 14.406], [9.733, 4.877, 18.487], [6.063, 2.981, 12.779], [5.47, 7.984, 14.206]]}, "run_times": ["melt and quench of 2 cells with the learned potential PET-MAD, 64 runs (164 atoms): 2,103 to 6,297 s each on 4 vCPUs (AMD EPYC, Intel Xeon).", "r²SCAN relaxation, 128 runs (164 atoms): 118 to 925 s each on 16 vCPUs (AMD EPYC, Intel Xeon).", "HSE06 single point, 4 runs (164 atoms): 369 to 558 s each on 16 vCPUs (AMD EPYC)."]}